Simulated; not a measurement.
{"formula": "SnNb3S6", "space_group": "P6_3/mcm", "property": "shifts of the vibrations at Γ with pressure", "method": {"name": "harmonic modes at Γ, from force constants by perturbation theory in r²SCAN, in cells with 2% less and more volume, with the shape and atoms relaxed", "program": "The DFT code, with our own scripts for the modes and their slopes", "known_error": "In our only test on a metal, Sb, the slope was nearly twice the measured one, while in 14 insulators without moments, half of 62 measured slopes, all under 10 cm⁻¹ per GPa, were met within 0.4."}, "notes": ["A Grüneisen parameter is −d ln ν/d ln V, and a slope is that times the frequency over the bulk modulus, both at zero pressure and 0 K.", "Under 50 cm⁻¹ neither a Grüneisen parameter nor a slope counts as a value, since a small error in the forces can change them much.", "In our tests, two codes' Grüneisen parameters differed by up to 0.15 for lines above 170 cm⁻¹, and mostly by up to 0.4 for those from 90 to 150, and none under 90 was compared. For a line near 90 cm⁻¹ that pressure softens fast, they were −5.9 and −4.4.", "In our tests on 20 non-magnetic metals in r²SCAN, 1.5 times the k-points along each axis changed the highest line's Grüneisen parameter by 3% or less in 18, and by 10 and 14% in the other two.", "The k-points can move a metal's low modes far: in our tests a denser mesh raised one by half in one metal, and made a large imaginary one real in another.", "The values leave out spin–orbit coupling."], "caution": "Some of these results are doubtful; see the notes after them.", "structure": {"cell": {"a": 5.827, "c": 14.479}, "sites": [["Sn", "2b", 0, 0, 0], ["Nb", "2a", 0, 0, 0.25], ["Nb", "4c", "1/3", "2/3", 0.25], ["S", "12k", 0.3347, 0, 0.1428]], "relaxed_in": "r²SCAN", "starting_structure": "a calculated one from the Materials Project"}, "values": {"highest_mode_slope_cm-1_per_GPa": 4.1, "highest_mode_gruneisen_parameter": 0.63, "least_gruneisen_parameter_of_modes_from_50_cm-1": 0.2, "modes": [{"frequency_cm-1": 42, "symmetry": "E2g", "allowed_in": "Raman", "gruneisen_parameter": null, "slope_cm-1_per_GPa": null, "kinetic_energy_and_motion": "Nb 61%, S 39%"}, {"frequency_cm-1": 70, "symmetry": "E2u", "allowed_in": "neither Raman nor infrared", "gruneisen_parameter": 2.8, "slope_cm-1_per_GPa": 3.2, "kinetic_energy_and_motion": "Sn 99%"}, {"frequency_cm-1": 74, "symmetry": "A2u", "allowed_in": "infrared", "gruneisen_parameter": 8.5, "slope_cm-1_per_GPa": 10.3, "kinetic_energy_and_motion": "Sn 78%"}, {"frequency_cm-1": 75, "symmetry": "B2g", "allowed_in": "neither Raman nor infrared", "gruneisen_parameter": 1.6, "slope_cm-1_per_GPa": 1.9, "kinetic_energy_and_motion": "Nb 62%, S 38%"}, {"frequency_cm-1": 76, "symmetry": "E1u", "allowed_in": "infrared", "gruneisen_parameter": 2.8, "slope_cm-1_per_GPa": 3.5, "kinetic_energy_and_motion": "Sn 77%, Nb 15%"}, {"frequency_cm-1": 77, "symmetry": "B1u", "allowed_in": "neither Raman nor infrared", "gruneisen_parameter": 6.8, "slope_cm-1_per_GPa": 8.6, "kinetic_energy_and_motion": "Sn 99%"}, {"frequency_cm-1": 167, "symmetry": "E1u", "allowed_in": "infrared", "gruneisen_parameter": 1.0, "slope_cm-1_per_GPa": 2.8, "kinetic_energy_and_motion": "Nb 74%, S 26%"}, {"frequency_cm-1": 169, "symmetry": "E2g", "allowed_in": "Raman", "gruneisen_parameter": 1.0, "slope_cm-1_per_GPa": 2.7, "kinetic_energy_and_motion": "Nb 74%, S 26%"}, {"frequency_cm-1": 169, "symmetry": "B1g", "allowed_in": "neither Raman nor infrared", "gruneisen_parameter": 0.2, "slope_cm-1_per_GPa": 0.5, "kinetic_energy_and_motion": "Nb 69%, S 31%"}, {"frequency_cm-1": 170, "symmetry": "A1u", "allowed_in": "neither Raman nor infrared", "gruneisen_parameter": 0.25, "slope_cm-1_per_GPa": 0.7, "kinetic_energy_and_motion": "Nb 70%, S 30%"}, {"frequency_cm-1": 173, "symmetry": "A2u", "allowed_in": "infrared", "gruneisen_parameter": 0.77, "slope_cm-1_per_GPa": 2.2, "kinetic_energy_and_motion": "Nb 68%, S 31%"}, {"frequency_cm-1": 175, "symmetry": "B2g", "allowed_in": "neither Raman nor infrared", "gruneisen_parameter": 0.67, "slope_cm-1_per_GPa": 1.9, "kinetic_energy_and_motion": "Nb 69%, S 31%"}, {"frequency_cm-1": 194, "symmetry": "E2g", "allowed_in": "Raman", "gruneisen_parameter": 0.62, "slope_cm-1_per_GPa": 2.0, "kinetic_energy_and_motion": "Nb 83%, S 17%"}, {"frequency_cm-1": 195, "symmetry": "E1u", "allowed_in": "infrared", "gruneisen_parameter": 0.64, "slope_cm-1_per_GPa": 2.0, "kinetic_energy_and_motion": "Nb 79%, S 18%"}, {"frequency_cm-1": 251, "symmetry": "E2u", "allowed_in": "neither Raman nor infrared", "gruneisen_parameter": 0.33, "slope_cm-1_per_GPa": 1.4, "kinetic_energy_and_motion": "S 100%; stretches Nb–S"}, {"frequency_cm-1": 253, "symmetry": "E1g", "allowed_in": "Raman", "gruneisen_parameter": 0.33, "slope_cm-1_per_GPa": 1.4, "kinetic_energy_and_motion": "S 100%"}, {"frequency_cm-1": 261, "symmetry": "E2u", "allowed_in": "neither Raman nor infrared", "gruneisen_parameter": 1.18, "slope_cm-1_per_GPa": 5.0, "kinetic_energy_and_motion": "S 99%"}, {"frequency_cm-1": 282, "symmetry": "E1g", "allowed_in": "Raman", "gruneisen_parameter": 1.0, "slope_cm-1_per_GPa": 4.6, "kinetic_energy_and_motion": "S 100%; stretches Nb–S"}, {"frequency_cm-1": 309, "symmetry": "A1g", "allowed_in": "Raman", "gruneisen_parameter": 0.25, "slope_cm-1_per_GPa": 1.3, "kinetic_energy_and_motion": "S 100%"}, {"frequency_cm-1": 310, "symmetry": "B1u", "allowed_in": "neither Raman nor infrared", "gruneisen_parameter": 0.34, "slope_cm-1_per_GPa": 1.7, "kinetic_energy_and_motion": "S 99%"}, {"frequency_cm-1": 316, "symmetry": "A2g", "allowed_in": "neither Raman nor infrared", "gruneisen_parameter": 0.75, "slope_cm-1_per_GPa": 3.9, "kinetic_energy_and_motion": "S 100%"}, {"frequency_cm-1": 317, "symmetry": "B2u", "allowed_in": "neither Raman nor infrared", "gruneisen_parameter": 0.78, "slope_cm-1_per_GPa": 4.0, "kinetic_energy_and_motion": "S 100%"}, {"frequency_cm-1": 318, "symmetry": "E2u", "allowed_in": "neither Raman nor infrared", "gruneisen_parameter": 0.7, "slope_cm-1_per_GPa": 3.6, "kinetic_energy_and_motion": "S 100%"}, {"frequency_cm-1": 323, "symmetry": "A2u", "allowed_in": "infrared", "gruneisen_parameter": 0.68, "slope_cm-1_per_GPa": 3.6, "kinetic_energy_and_motion": "S 67%, Nb 32%; stretches Nb–S"}, {"frequency_cm-1": 325, "symmetry": "B2g", "allowed_in": "neither Raman nor infrared", "gruneisen_parameter": 0.59, "slope_cm-1_per_GPa": 3.1, "kinetic_energy_and_motion": "S 68%, Nb 32%; stretches Nb–S"}, {"frequency_cm-1": 326, "symmetry": "E1g", "allowed_in": "Raman", "gruneisen_parameter": 0.91, "slope_cm-1_per_GPa": 4.8, "kinetic_energy_and_motion": "S 100%"}, {"frequency_cm-1": 329, "symmetry": "B1g", "allowed_in": "neither Raman nor infrared", "gruneisen_parameter": 0.88, "slope_cm-1_per_GPa": 4.7, "kinetic_energy_and_motion": "S 69%, Nb 31%; stretches Nb–S"}, {"frequency_cm-1": 329, "symmetry": "A1u", "allowed_in": "neither Raman nor infrared", "gruneisen_parameter": 0.9, "slope_cm-1_per_GPa": 4.8, "kinetic_energy_and_motion": "S 70%, Nb 30%; stretches Nb–S"}, {"frequency_cm-1": 330, "symmetry": "E1u", "allowed_in": "infrared", "gruneisen_parameter": 0.76, "slope_cm-1_per_GPa": 4.1, "kinetic_energy_and_motion": "S 75%, Nb 25%; stretches Nb–S"}, {"frequency_cm-1": 331, "symmetry": "E2g", "allowed_in": "Raman", "gruneisen_parameter": 0.66, "slope_cm-1_per_GPa": 3.6, "kinetic_energy_and_motion": "S 74%, Nb 26%; stretches Nb–S"}, {"frequency_cm-1": 342, "symmetry": "E1u", "allowed_in": "infrared", "gruneisen_parameter": 0.32, "slope_cm-1_per_GPa": 1.8, "kinetic_energy_and_motion": "S 76%, Nb 24%; stretches Nb–S"}, {"frequency_cm-1": 349, "symmetry": "E2g", "allowed_in": "Raman", "gruneisen_parameter": 0.32, "slope_cm-1_per_GPa": 1.8, "kinetic_energy_and_motion": "S 64%, Nb 36%; stretches Nb–S"}, {"frequency_cm-1": 353, "symmetry": "B1u", "allowed_in": "neither Raman nor infrared", "gruneisen_parameter": 0.59, "slope_cm-1_per_GPa": 3.4, "kinetic_energy_and_motion": "S 100%; stretches Nb–S"}, {"frequency_cm-1": 353, "symmetry": "E1u", "allowed_in": "infrared", "gruneisen_parameter": 0.62, "slope_cm-1_per_GPa": 3.6, "kinetic_energy_and_motion": "S 64%, Nb 35%; stretches Nb–S"}, {"frequency_cm-1": 362, "symmetry": "E2g", "allowed_in": "Raman", "gruneisen_parameter": 0.8, "slope_cm-1_per_GPa": 4.7, "kinetic_energy_and_motion": "S 79%, Nb 21%; stretches Nb–S"}, {"frequency_cm-1": 365, "symmetry": "A1g", "allowed_in": "Raman", "gruneisen_parameter": 0.29, "slope_cm-1_per_GPa": 1.7, "kinetic_energy_and_motion": "S 100%; stretches Nb–S"}, {"frequency_cm-1": 388, "symmetry": "A2u", "allowed_in": "infrared", "gruneisen_parameter": 0.67, "slope_cm-1_per_GPa": 4.2, "kinetic_energy_and_motion": "S 57%, Nb 43%; stretches Nb–S"}, {"frequency_cm-1": 399, "symmetry": "B2g", "allowed_in": "neither Raman nor infrared", "gruneisen_parameter": 0.63, "slope_cm-1_per_GPa": 4.1, "kinetic_energy_and_motion": "S 62%, Nb 38%; stretches Nb–S"}], "bulk_modulus_GPa": 61, "percent_change_of_axes_for_1_percent_of_volume": {"a": 0.24, "c": 0.52}}, "ground_state": {"method": "r²SCAN", "program": "dft", "energy_above_hull_meV_per_atom": 0, "magnetic_order": "none"}, "notes_on_the_results": {"notes": ["If it's really a metal, free electrons largely hide the infrared lines.", "A separate calculation of its harmonic spectrum, by frozen waves, found no imaginary mode at its own wavevectors."]}, "run_times": {"this_property": ["r²SCAN relaxation in a fixed cell, 5 runs (20 atoms, 324 k-points): from 9 s (1 step) to 38 s (3 steps) on 16 vCPUs, summing to 1.7 min.", "r²SCAN DFPT Γ-point phonons with their ground state, 3 runs (20 atoms, 324 k-points): 38 to 45 min each on 16 vCPUs, summing to 2.1 h.", "Together these used 34 vCPU-hours."]}}